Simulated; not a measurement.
{"formula": "KBiW2O8", "space_group": "C2/c", "property": "band gap", "method": {"name": "HSE06, without phonons or spin–orbit coupling, but for the values that name the coupling", "program": "dft", "known_error": "In our tests on 25 oxides of early transition metals to which it gave 2 to 4 eV, HSE06 missed the measured gap, mostly an edge of absorption, by 0.4 eV on average, and was usually too wide."}, "notes": ["HSE06's band edges were sought on its k-mesh, at points where the ground state's bands lie at or near their edges, and where its own levels pointed to a narrower gap. So a place that symmetry doesn't fix is usually taken from those bands, and is only rough.", "The change that spin–orbit coupling makes to the gap is from HSE06 made self-consistent with it.", "Coordinates of k are in the reciprocal axes of the conventional cell."], "values": {"band_gap_eV": 3.9, "gap_type": "indirect", "valence_top_at": "near k = (0, 0.5, 0)", "conduction_bottom_at": "zone-boundary point k = (0.5, 0.5, 0)", "least_direct_gap_eV": 3.98, "least_direct_gap_at": "zone-boundary point k = (0.5, 0.5, 0)", "band_gap_with_spin_orbit_eV": 3.56, "least_direct_gap_with_spin_orbit_eV": 3.74}, "structure": {"cell": {"a": 10.845, "b": 10.626, "c": 7.624, "beta": 131.11}, "sites": [["K", "4e", 0, 0.2053, 0.25], ["Bi", "4e", 0, 0.777, 0.25], ["W", "8f", 0.1945, 0.5007, 0.7342], ["O", "8f", 0.0214, 0.3941, 0.9741], ["O", "8f", 0.1301, 0.0817, 0.6863], ["O", "8f", 0.1903, 0.4308, 0.4432], ["O", "8f", 0.2244, 0.1547, 0.1341]], "relaxed_in": "r²SCAN", "starting_structure": "a calculated one from the Materials Project"}, "ground_state": {"method": "r²SCAN", "program": "dft", "energy_above_hull_meV_per_atom": 0, "band_gap_eV": 3.1, "band_gap_with_spin_orbit_eV": 2.84, "magnetic_order": "none"}, "run_times": {"this_property": ["HSE06 single point with band energies, 2 runs (24 atoms, 16 k-points): 31 s (bands at 2 k-points) and 33 s (bands at 3 k-points) on 16 vCPUs (AMD EPYC).", "HSE06+SOC single point with band energies (24 atoms, 16 k-points, bands at 2 k-points): 2.6 min on 32 vCPUs (AMD EPYC).", "Together these used 1.7 vCPU-hours."]}}